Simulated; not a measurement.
{"formula": "SiS2", "space_group": "P2_1/c", "property": "point defect", "of": {"defect": "Mn on Si's site"}, "method": {"name": "r²SCAN+rVV10 supercell at one k-point, searched from several starting structures in PBEsol, corrected for its size, and set against HSE06's band edges", "program": "VASP 6.6.1, with our DFT code for the band edges and the permittivity, and pydefect 0.10.1 for the correction", "known_error": "Twenty-nine levels of Ti to Cu, nearly all in tetrahedral semiconductors, were 0.2 eV from measured ones on average, but both in gaps of over 3.5 eV were 0.8 too high; formation energies were 0.5 eV off for Schottky and Frenkel pairs, nearly all in halides, and a like calculation of neutral oxygen vacancies was 0.8 eV off."}, "notes": ["Charges from +3 to −3 were calculated, in a supercell of 48 atoms whose images lie 10.8 Å apart. There, at one mean-value k-point, away from Γ, VASP relaxed 37 defect structures with PBEsol, and then, with r²SCAN+rVV10, the best at each charge that the defect held. A relaxation stops, often at its first step in the second functional, once it is predicted to gain under 4 meV more in the first or 8 meV in the second, and that gain is counted. One that runs out of steps may have up to 50 meV left. The size correction (after Kumagai and Oba) uses a static permittivity of 4.1 to 6.7 by axis.", "Where Mn has a partly filled d or f shell, its levels are less sure, since r²SCAN misplaces such a shell.", "The remaining notes are on the crystal's structure and ground state.", "The gap in r²SCAN+rVV10 is typically 20 to 30% too narrow, by our tests."], "caution": "Some of these results are doubtful; see the notes after them.", "structure": {"cell": {"a": 6.192, "b": 7.814, "c": 5.843, "beta": 103.78}, "sites": [["Si", "4e", 0.1223, 0.1352, 0.1171], ["S", "4e", 0.2286, 0.6065, 0.5115], ["S", "4e", 0.2521, 0.1412, 0.4903]], "relaxed_in": "r²SCAN+rVV10", "starting_structure": "a calculated one from the Materials Project"}, "values": {"host_band_gap_eV": 4.08, "stable_charges": [1, 0, -1, -2], "transition_levels": [{"charges": "+1/0", "above_valence_band_eV": 0.63, "below_conduction_band_eV": 3.45}, {"charges": "0/-1", "above_valence_band_eV": 1.77, "below_conduction_band_eV": 2.31}, {"charges": "-1/-2", "above_valence_band_eV": 3.0, "below_conduction_band_eV": 1.08}], "formation_energy_with_fermi_level_at_valence_band_top_eV": {"+1": 0.86, "0": 1.49, "-1": 3.27, "-2": 6.26}, "formation_energy_with_fermi_level_in_mid_gap_eV": 1.22, "growth_for_these_energies": {"favours_the_defect": "most", "chemical_potentials_from_elements_at_0_K_eV": {"Mn": -2.17, "Si": -2.04}, "in_equilibrium_with": ["solid MnS₂ (structure by analogy)"]}, "unpaired_electrons": {"+1": 2, "0": 3, "-1": 4, "-2": 5}, "capture_of_a_carrier": {"charge_before": 0, "captures": "electron", "zero_phonon_line_eV": 2.31, "relaxation_energy_eV": 0.52, "mean_phonon_energy_meV": 42, "huang_rhys_factor": null, "classical_barrier_to_nonradiative_capture_eV": null, "emission_peak_if_radiative_eV": 1.79, "emission_width_at_300_K_eV": 0.43}}, "ground_state": {"method": "r²SCAN+rVV10", "program": "our DFT code", "energy_above_hull_meV_per_atom": 0, "magnetic_order": "none"}, "notes_on_the_results": {"notes": ["Aligned by the mean electrostatic potential, HSE06's valence-band top lies 0.45 eV below r²SCAN+rVV10's, and its conduction-band bottom 0.25 eV above r²SCAN+rVV10's, whose gap is 3.38 eV with the supercell's settings. Unless it is said below, a deep level stays put while those edges move, so its depth changes by that edge's shift.", "At a charge of +1, with two unpaired electrons and 85% of the atoms' spin on one Mn, it has 4 S at 2.12 Å, where Si had 4 S at 2.14 Å. At a charge of 0, with three unpaired electrons and 90% of the atoms' spin on one Mn, it has 4 S at 2.18 to 2.22 Å, where Si had 4 S at 2.14 Å. At a charge of −1, with four unpaired electrons and 97% of the atoms' spin on one Mn, it has 4 S at 2.27 to 2.29 Å, where Si had 4 S at 2.14 Å. At a charge of −2, with five unpaired electrons and 96% of the atoms' spin on one Mn, it has 4 S at 2.37 to 2.41 Å and 1 Si at 2.80 Å, where Si had 4 S at 2.14 Å and 1 Si at 2.77 Å.", "At a charge of 0 the defect can capture an electron from the conduction-band bottom, which frees 2.31 eV. The atoms then move, by 3.2 amu^½ Å in mass-weighted distance, and give 0.52 eV to phonons, so the emission peaks at 1.79 eV. Of that relaxation, 0.11 eV is the correction for the cell's size, mostly for the ions' polarisation beyond it. The motion and its forces are only those within the cell. By the forces that set off that motion, the phonons' mean energy is 42 meV. That makes the band 0.35 eV wide at half its height in the cold, and 0.43 eV at 300 K. The classical barrier to capture and the Huang–Rhys factor are too sensitive to the small forces that were left on the initial structure to be given. Any error in HSE06's gap passes into these energies. Stiff modes rule the phonons' mean energy, so a Huang–Rhys factor made from it would be a lower bound. This isn't the light of a transition within Mn's own d or f shells, which wasn't calculated. In our tests in GaN, this method's emission peaks were 0.15 to 0.9 eV too low.", "These numbers aren't settled, and are only for information. With the Fermi level at the valence-band top, the formation energy came out at 2.60 eV at a charge of +3.", "With the Fermi level at the valence-band top, the formation energy is 12.63 eV at a charge of −3. By these runs that charge is never stable, and in a larger cell the defect may not keep it.", "Elemental Mn is taken as antiferromagnetic, body-centred cubic δ-Mn. That came out below α-Mn, the real form at room temperature, in the collinear magnetic orders that we calculated. With the Fermi level less than 0.95 eV below the conduction-band bottom its energy is below zero, so it would form until it had pushed the Fermi level back.", "Only the nearest neighbours are listed, so longer bonds may be left out. HSE06 often makes so wide a gap too narrow, by a few tenths of an eV or, in the widest, by over 2 eV, so levels may lie further from one edge or both than is given, and one just inside the true gap may be missed. The edges' error also passes into the formation energies of charged states, and of those with a shallow or localised carrier."]}, "run_times": {"this_property": ["Our DFT code, r²SCAN single point, 2 runs (12 atoms): 7 s (36 k-points) and 8 s (150 k-points) on 4 vCPUs.", "Our DFT code, r²SCAN single point with band energies, 3 runs (12 atoms): from 8 s (36 k-points, bands at 20 k-points) to 20 s (36 k-points, bands at 109 k-points) on 4 vCPUs (Intel Xeon), summing to 38 s.", "Our DFT code, HSE06 single point with band energies (12 atoms, 20 k-points, bands at 5 k-points): 48 s on 16 vCPUs (AMD EPYC).", "Our DFT code, r²SCAN DFPT Γ-point phonons, permittivity and Born charges with their ground state (12 atoms, 36 k-points, further k-points of its own for the field's response): 50 s on 4 vCPUs (Intel Xeon 6975P-C).", "pydefect, finite-size charge corrections, 40 runs: 2 to 4 s each on 4 vCPUs, summing to 93 s.", "Its runs, timed or not, include those on the perfect crystal, and any on an element, but not those behind its hull of competing phases."]}}